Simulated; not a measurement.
{"formula": "AgZnInF6", "space_group": "P-31c", "property": "effective masses", "method": {"name": "r²SCAN without spin–orbit coupling or phonons, as the bare bands' conductivity masses, averaged over each edge's carriers at 300 K", "program": "The DFT code and BoltzTraP2 26.3.1"}, "notes": ["A carrier's mass is the harmonic mean over directions.", "The distance to the next band is the least at one k-point, among the states within 0.1 eV of the edge.", "Spin–orbit coupling on its heavy atoms can change the masses markedly.", "Spin–orbit coupling splits a degenerate valence top, and can make the holes' density-of-states mass lighter.", "The remaining notes are on the crystal's structure and ground state.", "r²SCAN puts Cu's and Ag's filled d levels too high, so such a compound's gap is typically 1 to 2 eV too narrow, and can close."], "caution": "Some of these results are doubtful; see the notes after them.", "values": {"electron_mass_mₑ": 0.5, "electron_masses_by_direction_mₑ": {"in the ab plane": 0.48, "along c": 0.54}, "electron_density_of_states_mass_mₑ": 0.5, "effective_density_of_conduction_states_at_300_K_per_cm3": 8.9e+18, "conduction_bottom_at": "Γ", "distance_to_the_next_conduction_band_eV": 1.34, "hole_mass_mₑ": 5.9, "hole_masses_by_direction_mₑ": {"in the ab plane": 6.5, "along c": 5.1}, "hole_density_of_states_mass_mₑ": 18, "effective_density_of_valence_states_at_300_K_per_cm3": 2e+21, "valence_top_at": "Γ", "distance_to_the_next_valence_band_eV": 0.0}, "structure": {"cell": {"a": 5.514, "c": 9.975}, "sites": [["Ag", "2b", 0, 0, 0], ["Zn", "2c", "1/3", "2/3", 0.25], ["In", "2d", "2/3", "1/3", 0.25], ["F", "12i", 0.0069, 0.3722, 0.1404]], "relaxed_in": "r²SCAN", "starting_structure": "a calculated one from the Alexandria database"}, "ground_state": {"method": "r²SCAN", "program": "dft", "energy_above_hull_meV_per_atom": 37, "magnetic_order": "none"}, "notes_on_the_results": {"notes": ["Two bands meet at the valence top.", "The gap of these bands, 2.02 eV, is well under HSE06's with spin–orbit coupling, 3.50, so their edges may be other states than the real ones, or have other shapes."], "on_the_method": {"known_error": "We have no test on bands as narrow as its holes', whose masses depend strongly on the functional, and whose real carriers often hop as small polarons."}}, "run_times": {"this_property": ["r²SCAN single point with band energies (18 atoms, 48 k-points, bands at 40 k-points): 31 s on 4 vCPUs (AMD EPYC).", "r²SCAN single point with band energies, 4 runs (18 atoms, 48 k-points): from 10 s (bands at 78 k-points) to 24 s (bands at 320 k-points) on 16 vCPUs (AMD EPYC), summing to 61 s.", "BoltzTraP2, band interpolation and Boltzmann transport (18 atoms, 5 bands, 309 irreducible k-points): 4 s on 4 vCPUs (AMD EPYC).", "Together these used 19 vCPU-minutes."]}}